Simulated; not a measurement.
{"subject": "Segregation of P in place of Si to the coincidence interface of tetragonal WSi2(110) with Ti-terminated TiN(111)", "series": ["Guests in place of Si at the coincidence interface of tetragonal WSi2(110) with Ti-terminated TiN(111), in which the guest changes", "P in place of Si at the interfaces of WSi2 (C11b), in which the other material or the faces that meet changes"], "method": "Plane-wave PAW r²SCAN, at a cutoff of 510 eV, with no spin–orbit coupling, zero-point energy or entropy. The periodic cell has 135 sites and one guest for every 0.71 nm² of the interface, 9.0 Å from its images. Its size is fixed, and its second interface, whose atoms are held, is 13.6 Å away across the WSi2. The learned potential PET-MAD proposed forms at the interface from 63 starts. r²SCAN relaxed 6 of those forms, mostly the likeliest to be lowest. The perfect crystal, in a cell of 81 sites, was searched likewise. Throughout, the perfect crystal included, the guest replaces one Si atom. It may prefer another sort of site, which isn't compared here. A guest beside a vacancy wasn't tried, and a large one may lie lower there. Nor was it tried on the sites of the TiN or inside that, where it may lie lower. Relaxations ran to 0.015 eV/Å, looser than the program's default, on 6 k-points with a Gaussian smearing of 0.25 eV. Each energy is a single point on 35 k-points, at a smearing of 0.15 eV, with a search for lower electronic states, extrapolated to no smearing. In those the program solves a few k-points and interpolates to the rest, which isn't its default, and the search's trials take a coarser mesh. The other cells' meshes are about as dense. The other methods are such single points on r²SCAN's lowest structures, scaled to their own volume of WSi2: PBEsol (480 eV, lengths × 0.9988) and RPBE (480 eV, lengths × 1.011). Neighbours are an element's atoms up to 1.25 times as far as its nearest. A segregation energy is a form's energy less that of the guest's lowest form in the perfect crystal, so a negative one means that the interface binds it. The perfect crystal's lowest form was also relaxed in r²SCAN in a cell of 432 sites. That changes its lowest energy by -0.05 eV in r²SCAN, -0.03 eV in PBEsol and -0.03 eV in RPBE, and the segregation energies count from there. Whether the guest would dissolve or precipitate isn't tested.", "known_errors": "In our tests on 6 cases at interfaces, twice the area moved the lowest segregation energy by 0.04 eV on average (8% of the mean size, and at most 0.11 eV), and the change in the work of separation by 0.07 eV on average (8% of the mean size, and at most 0.18 eV). Harder searches on other potentials found a form over 0.05 eV lower, in the bulk or at the interface, in none of 20 random cases, and on the faces in 4 of 20. None of those tests had a compound wire or SiO2. In MoSi2 and WSi2 a defect's energy can converge slowly with the cell's size. So a weak binding's sign may differ at a lower coverage. ", "lab_check": "Too few measurements could be compared to pass or fail our segregation energies at interfaces. Against the only one, a loosely measured enthalpy at Al's interface with Al₂O₃, r²SCAN bound the guest too weakly, by 57% of the measured size.", "clean_interface": {"method": "r²SCAN", "surface_cells_of_wire_and_partner": [4, 9], "angle_between_their_shortest_lattice_vectors_deg": 0.2, "wire_strain_percent": 0, "partner_principal_strains_percent": [1.2, 0.4], "wire_thickness_A": 13.6, "partner_thickness_A": 9.6, "wire_atoms_in_a_full_layer": 12, "wire_atoms_added_at_the_interface": 0, "wires_outer_layers": [{"atoms": 12, "spacing_from_the_partners_first_layer_A": 2.34}], "pairs_across_the_interface": {"Si-N": {"shortest_A": 3.49}, "Si-Ti": {"shortest_A": 2.46, "within_3.25_A": {"pairs_per_nm2": 19.7, "mean_A": 2.66}}, "W-N": {"shortest_A": 3.62}, "W-Ti": {"shortest_A": 2.55, "within_3.86_A": {"pairs_per_nm2": 26.8, "mean_A": 3.32}}}, "work_of_separation_J_m2": 4.49, "work_of_parting_one_layer_within_the_wire_J_m2": 4.3, "found_by": "learned potentials' searches over translations and the number of the wire's formula units, with the lowest forms relaxed in r²SCAN. The orientation and termination were chosen, and the interface was kept sharp."}, "in_the_perfect_crystal": [{"form": "in place of Si", "r²SCAN": {"site_without_the_guest": {"neighbours": "9 Si at a mean 2.88 Å and 5 W at a mean 2.61 Å", "Voronoi_volume_A3": 13.4}, "guest_to_neighbours_A": {"W": [2.56, 2.56, 2.56, 2.56, 2.62], "Si": [2.59, 2.67, 2.67, 2.67, 2.67, 3.22, 3.22, 3.22, 3.22]}, "guest_Voronoi_volume_A3": 13.4, "largest_move_of_the_host_A": 0.05, "guest_Bader_charge_e": -0.78, "guest_Hirshfeld_moment_muB": 0.0}, "PBEsol": {"guest_Hirshfeld_moment_muB": 0.0}, "RPBE": {"guest_Hirshfeld_moment_muB": 0.0}}], "at_the_interface": [{"form": "in place of Si, 1.4 Å from the plane", "such_places_per_nm2": 1.41, "r²SCAN": {"site_without_the_guest": {"neighbours": "1 Ti at a mean 2.47 Å, 6 Si at a mean 2.73 Å and 4 W at a mean 2.57 Å", "Voronoi_volume_A3": 13.2}, "guest_to_neighbours_A": {"Ti": [2.4], "W": [2.46, 2.55, 2.59, 2.59], "Si": [2.52, 2.63, 2.63, 2.65, 3.1, 3.1]}, "guest_Voronoi_volume_A3": 13.1, "largest_move_of_the_host_A": 0.05, "guest_Bader_charge_e": -0.99, "guest_Hirshfeld_moment_muB": 0.0, "segregation_energy_eV": -0.77}, "PBEsol": {"guest_Hirshfeld_moment_muB": 0.0}, "RPBE": {"guest_Hirshfeld_moment_muB": 0.0}}, {"form": "in place of Si, 1.4 Å from the plane (the tightest site)", "such_places_per_nm2": 1.41, "r²SCAN": {"site_without_the_guest": {"neighbours": "1 Ti at a mean 2.46 Å, 4 W at a mean 2.58 Å and 6 Si at a mean 2.71 Å", "Voronoi_volume_A3": 13.0}, "guest_to_neighbours_A": {"Ti": [2.39], "W": [2.44, 2.57, 2.61, 2.61], "Si": [2.51, 2.59, 2.6, 2.62, 3.1, 3.1]}, "guest_Voronoi_volume_A3": 13.0, "largest_move_of_the_host_A": 0.06, "guest_Bader_charge_e": -1.02, "guest_Hirshfeld_moment_muB": 0.0, "segregation_energy_eV": -0.69}}, {"form": "in place of Si, 1.1 Å from the plane", "such_places_per_nm2": 2.82, "r²SCAN": {"site_without_the_guest": {"neighbours": "4 W at a mean 2.62 Å, 4 Si at a mean 2.64 Å, 2 Ti at a mean 2.71 Å and 3 N at a mean 3.94 Å", "Voronoi_volume_A3": 14.2}, "guest_to_neighbours_A": {"W": [2.52, 2.58, 2.6, 2.68], "Si": [2.62, 2.63, 2.75, 2.75], "Ti": [2.64, 2.67], "N": [3.45, 4.13, 4.19]}, "guest_Voronoi_volume_A3": 14.1, "largest_move_of_the_host_A": 0.11, "guest_Bader_charge_e": -1.02, "guest_Hirshfeld_moment_muB": 0.0, "segregation_energy_eV": -0.32}}, {"form": "in place of Si, 1.1 Å from the plane", "such_places_per_nm2": 2.82, "r²SCAN": {"site_without_the_guest": {"neighbours": "4 Si at a mean 2.63 Å, 4 W at a mean 2.64 Å and 3 Ti at a mean 2.90 Å", "Voronoi_volume_A3": 14.2}, "guest_to_neighbours_A": {"W": [2.51, 2.59, 2.64, 2.73], "Si": [2.58, 2.63, 2.75, 2.77], "Ti": [2.62, 2.64]}, "guest_Voronoi_volume_A3": 14.1, "largest_move_of_the_host_A": 0.08, "guest_Bader_charge_e": -1.05, "guest_Hirshfeld_moment_muB": 0.0, "segregation_energy_eV": -0.28}}, {"form": "in place of Si, 1.1 Å from the plane (the roomiest site)", "such_places_per_nm2": 1.41, "r²SCAN": {"site_without_the_guest": {"neighbours": "4 W at a mean 2.63 Å, 6 Si at a mean 2.85 Å, 3 Ti at a mean 2.92 Å and 3 N at a mean 3.95 Å", "Voronoi_volume_A3": 14.3}, "guest_to_neighbours_A": {"W": [2.56, 2.56, 2.6, 2.67], "Si": [2.63, 2.74, 2.74, 2.74, 3.28, 3.28], "Ti": [2.65, 2.65], "N": [3.46, 4.16, 4.16]}, "guest_Voronoi_volume_A3": 14.2, "largest_move_of_the_host_A": 0.07, "guest_Bader_charge_e": -1.02, "guest_Hirshfeld_moment_muB": 0.0, "segregation_energy_eV": -0.28}}, {"form": "in place of Si, 1.1 Å from the plane", "such_places_per_nm2": 1.41, "r²SCAN": {"site_without_the_guest": {"neighbours": "4 Si at a mean 2.66 Å, 4 W at a mean 2.63 Å, 3 Ti at a mean 2.89 Å and 3 N at a mean 3.89 Å", "Voronoi_volume_A3": 14.3}, "guest_to_neighbours_A": {"W": [2.56, 2.56, 2.64, 2.7], "Si": [2.61, 2.73, 2.73, 2.78], "Ti": [2.63, 2.63, 3.27], "N": [3.51, 4.0, 4.0]}, "guest_Voronoi_volume_A3": 14.2, "largest_move_of_the_host_A": 0.06, "guest_Bader_charge_e": -1.04, "guest_Hirshfeld_moment_muB": 0.0, "segregation_energy_eV": -0.26}}], "lowest_form": {"segregation_energy_eV": {"r²SCAN": -0.77, "PBEsol": -0.73, "RPBE": -0.73}, "agreement": "The methods agree on the sign. In r²SCAN, PBEsol and RPBE the interface binds the guest. They span 0.04 eV, or 5% of the largest."}, "cohesion": {"method": "The cell is parted between its two materials by 13 Å of vacuum, with a dipole correction, and relaxed. The change in the work of separation is the guest's energy on the faces less that in its lowest form at the interface (Rice and Wang's measure), so a positive one strengthens it and a negative one embrittles it. This is ideal brittle parting, with no plasticity, and it matters only as far as the guest gathers there. r²SCAN relaxed 3 of the potential's forms on the faces. The two materials stay joined at the cell's second interface.", "lab_check": "This sort missed its lab check, of the sign of a guest's effect on adhesion. With the guest in the lowest form that counted on either face, r²SCAN (in some cases r²SCAN+rVV10) had the right sign in 12 of 13 cases where it lowers a measured adhesion, and in 6 of 11 where it raises one (3 of 11 before we found values on oxides' faces unsound, and stopped counting them). With the guest kept on the wire's face those were 9 of 13 and 9 of 11. Most of the measurements are loose, and a bare face can be far more reactive than a real one.", "doubts": ["Some of these results are doubtful; see the notes after them."], "with_the_guest_on_the_face_of_the_wire": {"form": "in place of Si, in the outermost plane of the face of WSi2", "r²SCAN": {"site_without_the_guest": {"neighbours": "4 Si at a mean 2.62 Å and 4 W at a mean 2.62 Å"}, "guest_to_neighbours_A": {"W": [2.52, 2.52, 2.59, 2.65], "Si": [2.55, 2.69, 2.75, 2.75]}, "largest_move_of_the_host_A": 0.1, "guest_Bader_charge_e": -0.75, "guest_Hirshfeld_moment_muB": 0.0, "change_in_work_function_eV": 0.05, "segregation_energy_eV": -0.64}, "PBEsol": {"guest_Hirshfeld_moment_muB": 0.0}, "RPBE": {"guest_Hirshfeld_moment_muB": 0.0}, "change_in_work_of_separation_eV_per_guest": {"r²SCAN": 0.12, "PBEsol": 0.13, "RPBE": 0.03}, "at_this_coverage": {"r²SCAN": {"J_m2": 0.03, "percent_of_the_clean_work": 0.6}}, "agreement": "In r²SCAN and PBEsol it raises the work of this parting, which isn't the easiest. In RPBE the value is within 0.05 eV of zero. They span 0.10 eV, or 77% of the largest."}, "with_the_guest_on_the_face_of_the_other_material": {"form": "1.8 Å beyond the outermost plane of the face of TiN, with one Si site left empty on the other face", "r²SCAN": {"site_without_the_guest": {"neighbours": "4 Si at a mean 2.62 Å and 4 W at a mean 2.62 Å"}, "guest_to_neighbours_A": {"Ti": [2.43, 2.44, 2.44], "N": [3.35, 3.36, 3.36]}, "largest_move_of_the_host_A": 0.07, "guest_Bader_charge_e": -1.33, "guest_Hirshfeld_moment_muB": 0.07, "change_in_work_function_eV": 0.31, "segregation_energy_eV": -1.43}, "PBEsol": {"guest_Hirshfeld_moment_muB": 0.0}, "RPBE": {"guest_Hirshfeld_moment_muB": 0.0}, "change_in_work_of_separation_eV_per_guest": {"r²SCAN": -0.66, "PBEsol": -0.13, "RPBE": -0.7}, "at_this_coverage": {"r²SCAN": {"J_m2": -0.15, "percent_of_the_clean_work": -3.3}}, "agreement": "The methods agree on the sign. In r²SCAN, PBEsol and RPBE it lowers the work of separation of the interface. They span 0.57 eV, or 81% of the largest."}, "notes_on_the_results": {"doubts": ["In r²SCAN, PBEsol and RPBE, on the faces, the cell without the guest is magnetic, and the guest can change its moments.", "The clean WSi2 parts more easily within itself, so this isn't where the joint would break, and its own atoms may also gain by staying on the other face."]}}, "structure": {"about": "The lowest form at the interface, relaxed in r²SCAN, in Å, from the guest outwards. The interface is normal to z.", "cell": [[9.029, 0.0, 0.0], [4.46, 7.851, 0.0], [1.113, 0.648, 23.214]], "atoms": "P 0.00 0.00 0.00; Ti -0.05 -0.02 2.40; W -1.13 -0.66 -2.08; Si 1.13 0.66 -2.16; W 2.20 1.28 0.09; W 0.01 -2.59 0.12; W -2.25 1.28 0.12; Si -0.01 2.62 0.25; Si 2.27 -1.30 0.25; Si -2.28 -1.33 0.25; Si 1.14 -1.98 -2.10; Si -1.16 1.97 -2.10; Ti 3.00 -0.02 2.53; Ti 1.46 2.62 2.52; Ti -1.53 -2.62 2.49; Ti -3.04 -0.03 2.49; Ti 1.53 -2.62 2.49; Ti -1.53 2.63 2.49; N 1.49 -0.88 3.64; N -0.03 1.73 3.64; W 3.38 -0.66 -2.09; W 1.10 3.27 -2.10; Si -1.12 -3.27 -2.09; Si -3.39 0.64 -2.09; N -1.52 -0.88 3.64; Si -0.03 -0.02 -4.39; Si -3.39 -1.97 -2.05; Si 3.34 1.95 -2.16; Si 4.47 0.07 0.28; Si 2.27 3.85 0.28; N 2.98 1.74 3.63; N 0.01 -3.49 3.63; N -3.04 1.74 3.63; W 2.24 1.30 -4.39; Si 2.27 -1.31 -4.37; W 0.01 -2.62 -4.37; Si -0.02 2.62 -4.37; W -2.28 1.30 -4.37; Si -2.25 -1.31 -4.38; Ti 1.47 0.86 4.81; Ti -0.01 -1.75 4.80; Ti -1.53 0.87 4.80; Si 4.46 2.60 -0.06; W -4.51 -2.63 0.18; Ti 4.49 2.62 2.40; Ti -4.51 -2.62 2.73; N -2.99 -3.51 3.69; N -4.53 -0.86 3.69; Ti 2.99 -1.75 4.89; Ti -0.05 3.47 4.89; Ti -3.00 -1.74 4.89; N -0.02 -0.01 6.05; Si -2.25 -3.93 -4.37; Si -4.53 -0.02 -4.37; Ti 4.49 0.86 4.86; Ti 2.96 3.48 4.86; Si 1.11 0.65 -6.65; W -1.14 -0.66 -6.65; N 3.00 0.01 6.09; N 1.48 2.61 6.09; W -4.50 -2.62 -4.36; Si 4.50 2.62 -4.38; N 1.49 -2.64 6.09; N -1.50 -2.64 6.09; N -3.04 0.01 6.09; N -1.56 2.61 6.09; Si -5.62 -3.27 -2.04; W 5.62 3.27 -2.12; Si 1.12 -1.97 -6.66; Si -1.16 1.95 -6.66; W 3.38 -0.66 -6.64; W 1.10 3.27 -6.64; Si -1.11 -3.26 -6.65; Si -3.39 0.65 -6.66; Ti 1.51 -0.88 7.30; Ti -0.03 1.76 7.30; Ti -1.54 -0.89 7.30; Si 3.35 1.95 -6.64; Si -3.39 -1.97 -6.64; Si 6.66 3.88 0.28; N -6.03 -3.51 3.70; N 4.48 2.61 6.10; N -4.51 -2.62 6.14; Ti 2.97 1.73 7.34; Ti 0.01 -3.49 7.33; Ti -3.04 1.74 7.33; Ti 5.98 3.48 4.85; N 1.49 0.87 8.49; N -0.01 -1.77 8.50; N -1.55 0.87 8.50; Ti -3.01 -3.50 7.39; Ti -4.53 -0.88 7.39; Si -6.75 -3.93 -4.38; Si -0.02 -0.01 -8.98; N -3.01 -1.75 8.55; N 3.00 -1.75 8.56; N -0.04 3.48 8.56; W 2.22 1.30 -8.89; W 5.61 3.27 -6.63; Si -5.61 -3.27 -6.64; W 0.00 -2.62 -8.92; W -2.28 1.30 -8.92; Si 2.25 -1.31 -8.93; Si -0.03 2.61 -8.93; Si -2.25 -1.31 -8.98; Ti -0.02 -0.01 9.46; N 4.49 0.86 8.56; N 2.96 3.48 8.56; Si -2.24 -3.93 -8.94; Si -4.52 -0.01 -8.94; Ti 1.49 -2.61 9.67; Ti -1.54 2.59 9.67; Ti -6.01 -3.49 7.38; Ti 2.96 -0.01 9.70; Ti 1.45 2.58 9.70; Ti -1.50 -2.60 9.71; Ti -3.00 -0.01 9.71; Si 4.50 2.62 -8.87; W -4.49 -2.61 -8.90; N 5.97 3.48 8.55; Ti -4.50 -2.61 9.76; Ti 4.46 2.60 9.79; W -1.14 -0.66 -11.20; Si 1.17 0.68 -11.29; Si 1.14 -2.00 -11.27; Si -1.18 1.98 -11.27; Si 3.38 1.97 -10.96; W 3.38 -0.67 -11.15; W 1.09 3.27 -11.15; Si -1.09 -3.34 -11.29; Si -3.44 0.71 -11.29; Si -6.77 -3.94 -8.88; Si -3.41 -1.98 -11.26; Si -5.65 -3.29 -10.99; W 5.62 3.27 -11.12"}, "run_times": ["relaxations with the learned potential PET-MAD, which propose the guest's sites, 3 runs (81 to 135 atoms): 62 to 124 s each on 16 vCPUs (AMD EPYC, Intel Xeon).", "r²SCAN relaxation, 11 runs (81 to 135 atoms): 34 to 1,057 s each on 8 vCPUs (AMD EPYC, Intel Xeon).", "r²SCAN single point, with a search for lower electronic states, in the DFT code, 4 runs (81 atoms): 182 to 464 s each on 8 vCPUs (AMD EPYC).", "PBEsol stresses of the perfect crystal, for its lattice, in the DFT code (3 atoms): 22 s on 16 vCPUs (AMD EPYC).", "PBEsol single point, with a search for lower electronic states, in the DFT code, 4 runs (81 atoms): 87 to 512 s each on 8 vCPUs (AMD EPYC, Intel Xeon).", "RPBE stresses of the perfect crystal, for its lattice, in the DFT code (3 atoms): 25 s on 16 vCPUs (AMD EPYC).", "RPBE single point, with a search for lower electronic states, in the DFT code, 4 runs (81 atoms): 106 to 252 s each on 8 vCPUs (AMD EPYC).", "r²SCAN single point, with a search for lower electronic states, in the DFT code, 7 runs (135 atoms): 405 to 1,372 s each on 16 vCPUs (AMD EPYC, Intel Xeon).", "PBEsol single point, with a search for lower electronic states, in the DFT code, 2 runs (135 atoms): 262 to 356 s each on 16 vCPUs (AMD EPYC, Intel Xeon).", "RPBE single point, with a search for lower electronic states, in the DFT code, 2 runs (135 atoms): 308 to 429 s each on 16 vCPUs (AMD EPYC, Intel Xeon).", "r²SCAN relaxation, 5 runs (135 atoms): 1,143 to 2,493 s each on 16 vCPUs (AMD EPYC, Intel Xeon).", "r²SCAN single point, with a search for lower electronic states, in the DFT code (135 atoms): 134 s on one H200.", "r²SCAN single point, with a search for lower electronic states, in the DFT code, 4 runs (135 to 432 atoms): 42 to 136 s each on one H100.", "PBEsol single point, with a search for lower electronic states, in the DFT code, 4 runs (135 to 432 atoms): 24 to 83 s each on one H100.", "PBEsol single point, with a search for lower electronic states, in the DFT code (135 atoms): 50 s on one H200.", "RPBE single point, with a search for lower electronic states, in the DFT code, 4 runs (135 to 432 atoms): 26 to 61 s each on one H100.", "RPBE single point, with a search for lower electronic states, in the DFT code (135 atoms): 58 s on one H200.", "r²SCAN relaxation (432 atoms): 13 s on one H100."]}